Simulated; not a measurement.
{"property": "how strain changes a point defect's energies", "host": "fcc Pt", "formula": "Pt", "defect": "Co on a site of Pt", "symbol": "Co_Pt", "method": "Plane-wave PAW DFT, in a supercell of 108 sites with 6×6×6 k-points, Methfessel–Paxton smearing of 0.2 eV and the defect's own symmetry, at 0 K and without vibrations, dispersion or spin–orbit coupling. It started on that site and was rattled and relaxed, and no other site was searched. PBEsol relaxed the atoms to 0.005 eV/Å without strain, and to 0.01 at each strain of the series. r²SCAN and RPBE each moved the atoms again, without strain. Each method has its own lattice and elastic constants, and its cutoff's middle is 390 eV in PBEsol, 570 eV in r²SCAN and 390 eV in RPBE. Each relaxed cell was searched for lower electronic states of that symmetry. A strained one starts from the unstrained structure and magnetic order, so another form may come lower under strain. Dipoles come from the stress less the perfect supercell's, averaged over the defect's own symmetry.", "known_error": "On about 4×4×4 k-points the main method (PBEsol, or RPBE in Fe, Co and Ni) missed 63 measured volumes of solutes and vacancies in elemental metals by just over 25% of their mean size on average, with every clear sign right, which narrowly fails a mark that was set beforehand. It was worst in iron and for both vacancies that were checked, whose contractions came out about twice the measured ones. No compound was checked. The series' departures from straight lines depend on the k-mesh, and are unsure.", "definitions": "Strain and stress are positive in tension. The conventional cell's a lies along x and its b in the plane of x and y, and tensors are listed as xx, yy, zz, yz, xz and xy. The elastic dipole is minus the formation energy's slope in the strain, with the atoms' chemical potentials fixed. The relaxation volume is that energy's slope in the pressure, where 1 Å³ is 6.24 meV/GPa. It's the crystal's change of volume at a fixed number of sites. An atom's listed neighbours are only its nearest, and may leave out bonds that are over about a tenth longer. Under biaxial strain the crystal is a film on the named plane with a free face, and under uniaxial stress a bar along the named direction with free sides, both by linear elasticity.", "notes": ["r²SCAN has no value for the defect, since the perfect supercell fell into another electronic state."], "host_crystal": {"space_group": "Fm-3m", "a_b_c_Å": {"PBEsol": [3.918, 3.918, 3.918], "r²SCAN": [3.94, 3.94, 3.94], "RPBE": [3.992, 3.992, 3.992]}, "volume_per_atom_Å3": {"PBEsol": 15.03, "r²SCAN": 15.29, "RPBE": 15.91}, "bulk_modulus_GPa": {"PBEsol": 288, "r²SCAN": 272, "RPBE": 231}, "elastic_constants_in_PBEsol_GPa": {"C11": 359, "C12": 253, "C44": 76}}, "structure_in_PBEsol": {"point_group_within_0.04_Å": "m-3m", "in_words": "One Co has 12 Pt at 2.73 Å, and lies on a site of Pt, which in the perfect crystal has 12 neighbours at a mean 2.77 Å. The largest moments, in μB, are 2.09 on Co, 0.10 on Pt, 0.10 on Pt and 0.10 on Pt.", "nearest_atoms_Å": ["Co 0.00 0.00 0.00", "Pt 1.93 1.93 0.00", "Pt 1.93 0.00 1.93", "Pt 1.93 0.00 -1.93", "Pt -1.93 1.93 0.00", "Pt -1.93 -1.93 0.00", "Pt 0.00 -1.93 -1.93", "Pt -1.93 0.00 1.93", "Pt 0.00 1.93 1.93", "Pt 0.00 -1.93 1.93", "Pt 1.93 -1.93 0.00", "Pt -1.93 0.00 -1.93", "Pt 0.00 1.93 -1.93"]}, "change_in_the_cell's_moment_μB": {"PBEsol": 5.1, "RPBE": 7.1}, "guest's_moment_μB": {"PBEsol": 2.1, "RPBE": 2.2}, "Bader_charges_and_volumes_in_PBEsol": "Co +0.64 e and 10.0 Å³", "elastic_dipole_eV": {"PBEsol": [-6.2, -6.2, -6.2, 0.0, 0.0, 0.0], "RPBE": [-4.8, -4.8, -4.8, 0.0, 0.0, 0.0]}, "relaxation_volume_Å3": {"PBEsol": -3.5, "RPBE": -3.3}, "slopes_of_the_formation_energy": {"meV_per_%_of_biaxial_strain": {"(1 1 1)": {"PBEsol": 49, "RPBE": 35}}, "meV_per_%_of_strain_under_uniaxial_stress": {"[1 0 0]": {"PBEsol": 11, "RPBE": 8}}}, "agreement_of_the_methods": "Each of the defect's volumes and slopes has 2 methods. Of the 3 that aren't close to zero, they agree on every sign, and their range is a median 25% of the largest size.", "series_in_PBEsol": {"hydrostatic_pressure": {"volume_change_%": [-1.5, 0.0, 1.5], "pressure_GPa": [4.5, 0.0, -4.13], "defect": {"change_in_formation_energy_meV": [-98, 0, 89], "mean_distance_from_Co_to_its_12_nearest_Pt_Å": [2.711, 2.725, 2.738]}}, "biaxial_strain_on_(1 1 1)": {"strain_%": [-2.0, -1.0, 0.0, 1.0, 2.0], "stress_GPa": [-8.05, -3.65, 0.0, 3.17, 6.1], "volume_change_per_unit_strain": 0.78, "defect": {"change_in_formation_energy_meV": [-90, -46, 0, 52, 108], "mean_distance_from_Co_to_its_12_nearest_Pt_Å": [2.71, 2.718, 2.725, 2.732, 2.739]}}, "uniaxial_stress_along_[1 0 0]": {"strain_%": [-1.0, 0.0, 1.0], "stress_GPa": [-1.44, 0.0, 1.56], "volume_change_per_unit_strain": 0.17, "defect": {"change_in_formation_energy_meV": [-11, 0, 11], "mean_distance_from_Co_to_its_12_nearest_Pt_Å": [2.723, 2.725, 2.726]}}}, "run_times": ["PBEsol relaxation, in the DFT code (108 atoms): 62 s on 32 vCPUs (AMD EPYC).", "PBEsol relaxation and search for lower states of the perfect supercell, in the DFT code (108 atoms): 134 s on 32 vCPUs (AMD EPYC).", "PBEsol relaxation and search for lower states, in the DFT code (108 atoms): 508 s on 32 vCPUs (Intel Xeon).", "PBEsol relaxations and searches for lower states under strain of the perfect supercell, in the DFT code, 3 runs (108 atoms): 250 to 913 s each on 32 vCPUs (AMD EPYC).", "PBEsol relaxations and searches for lower states under strain, in the DFT code, 3 runs (108 atoms): 337 to 4,118 s each on 32 vCPUs (AMD EPYC, Intel Xeon).", "r²SCAN relaxation and search for lower states of the perfect supercell, in the DFT code (108 atoms): 487 s on 32 vCPUs (Intel Xeon).", "r²SCAN relaxation and search for lower states, in the DFT code (108 atoms): 1,173 s on 32 vCPUs (Intel Xeon).", "RPBE relaxation and search for lower states of the perfect supercell, in the DFT code (108 atoms): 155 s on 32 vCPUs (AMD EPYC).", "RPBE relaxation and search for lower states, in the DFT code (108 atoms): 378 s on 32 vCPUs (Intel Xeon)."]}